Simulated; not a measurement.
{"formula": "SrV2O6", "space_group": "C2/m", "property": "band gap", "method": {"name": "HSE06, without phonons or spin–orbit coupling, but for the values that name the coupling", "program": "dft", "known_error": "In our tests on 25 oxides of early transition metals to which it gave 2 to 4 eV, HSE06 missed the measured gap, mostly an edge of absorption, by 0.4 eV on average, and was usually too wide."}, "notes": ["HSE06's band edges were sought on its k-mesh, at points where the ground state's bands lie at or near their edges, and where its own levels pointed to a narrower gap. So a place that symmetry doesn't fix is usually taken from those bands, and is only rough.", "Coordinates of k are in the reciprocal axes of the conventional cell."], "values": {"band_gap_eV": 4.0, "gap_type": "indirect", "valence_top_at": "zone-boundary point k = (0.5, 0.5, 0)", "conduction_bottom_at": "zone-boundary point k = (1, 0, 0)", "least_direct_gap_eV": 4.16, "least_direct_gap_at": "near k = (0.48, 0.37, −0.03)", "band_gap_with_spin_orbit_eV": 4.0}, "structure": {"cell": {"a": 9.298, "b": 3.635, "c": 7.397, "beta": 109.35}, "sites": [["Sr", "2a", 0, 0, 0], ["V", "4i", 0.1858, 0, 0.6307], ["O", "4i", 0.0244, 0, 0.6794], ["O", "4i", 0.3019, 0, 0.4355], ["O", "4i", 0.3184, 0, 0.8488]], "relaxed_in": "r²SCAN", "starting_structure": "a calculated one from the Alexandria database"}, "ground_state": {"method": "r²SCAN", "program": "dft", "energy_above_hull_meV_per_atom": 33, "band_gap_eV": 2.84, "magnetic_order": "none"}, "notes_on_the_results": {"notes": ["Spin–orbit coupling doesn't change the gap in r²SCAN on this structure, and so is taken not to change HSE06's.", "The remaining notes are on the crystal's structure and ground state.", "The crystal lies 33 meV per atom above another structure of this formula, a measured one (COD 1540209) in space group Pnma."]}, "run_times": {"this_property": ["HSE06 single point with band energies (9 atoms, 100 k-points, bands at 5 k-points): 14 s on 16 vCPUs (AMD EPYC).", "r²SCAN+SOC single point with band energies (9 atoms, 100 k-points, with a search for the band edges over many further k-points): 8 s on 16 vCPUs (AMD EPYC).", "Together these used 5.9 vCPU-minutes.", "Of these, the runs added for a study of the band edges with spin–orbit coupling (methods run: r²SCAN+SOC) used 2.1 vCPU-minutes.", "A calculation may also rest on runs that weren't added for it."]}}